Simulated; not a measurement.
{"formula": "Ca3Cr2(SeO3)6", "space_group": "R-3c", "property": "magnetic ground state among collinear orders", "method": {"name": "r²SCAN+U (U = 1 eV on Cr)", "program": "dft", "known_error": "On oxides and halides with a U in our tests, it told rightly whether a magnet has a net moment or is an antiferromagnet in 158 of 184, missed measured ordered moments by 0.3 μB on average, and gave an order to 10 of 11 that really have none. Its competing phases and elements may have used any of our builds. Put on one zero, their energies agreed within 0.13 meV per atom in nine of ten, but about one magnetic run in fifty ended in another state."}, "notes": ["The moments are spins alone, and a site's is that within a sphere whose radius is about 0.4 of its atom's shortest bond.", "A label such as Cr1 counts that element's sites, in the structure's order.", "In our tests on oxides, the gap in r²SCAN with a U missed measured ones by 0.5 eV on average, and was about as often too wide as too narrow."], "caution": "Some of these results are doubtful; see the notes after them.", "values": {"magnetic_order": "ferromagnetic", "kind_of_order_is_decided_in_this_method": false, "net_moment_μB_per_formula_unit": 6.0, "magnetisation_T": 0.17, "site_moments_μB": {"Cr1": 2.46, "Cr2": 2.43}, "list_of_orders": [{"order": "parallel spins", "energy_meV_per_magnetic_atom": 0}, {"order": "spins opposed in 1/3 of the Cr1–Cr2 pairs at 5.88 Å", "energy_meV_per_magnetic_atom": 0.1}, {"order": "spins opposed in half of the Cr1–Cr2 pairs at 5.88 Å", "energy_meV_per_magnetic_atom": 0.2}, {"order": "spins opposed in 2/3 of the Cr1–Cr2 pairs at 5.88 Å", "energy_meV_per_magnetic_atom": 0.3}, {"order": "spins opposed in all of the Cr1–Cr2 pairs at 5.88 Å", "energy_meV_per_magnetic_atom": 0.4}]}, "structure": {"cell": {"a": 8.497, "c": 38.855}, "sites": [["Ca", "18e", 0.4102, 0, 0.25], ["Cr", "6a", 0, 0, 0.25], ["Cr", "6b", 0, 0, 0], ["Se", "36f", 0.0095, 0.2949, 0.8035], ["O", "36f", 0.0597, 0.207, 0.0312], ["O", "36f", 0.06, 0.2286, 0.3908], ["O", "36f", 0.0949, 0.2186, 0.2195]], "relaxed_in": "r²SCAN+U (U = 1 eV on Cr)", "starting_structure": "a guess, made by putting other elements into another crystal's structure, and relaxing or resizing it with learned potentials"}, "ground_state": {"method": "r²SCAN+U", "program": "dft", "energy_above_hull_meV_per_atom": 0}, "notes_on_the_results": {"notes": ["By their coarse meshes of k-points, the list's energies can be several meV off.", "The lowest orders that were compared lie within 1 meV per magnetic atom of each other, so in this method the crystal would order only below about 10 K, if at all, unless other pairs of spins couple more strongly.", "The magnetic order is undecided, since the lowest states are too close to rank with confidence. One of them has opposed spins and no net moment, and the values are for another.", "This is the lowest state found from six collinear starts. The list's distances and energies, per Cr, are from rougher runs with fewer k-points, on the structure relaxed from parallel spins. With the full k-points, and relaxed only where that promised a gain, the best other state lies 0.1 meV per Cr higher. The gap depends on the order: in r²SCAN+U and on the same k-points, another state, with opposed spins and no net moment, has a gap that is 0.09 eV wider. In the rougher runs, an opposed order at +0.2 meV per Cr has a gap in r²SCAN+U that is 0.14 eV wider than parallel spins'. The list leaves out the state without moments, which lies at +3194."]}}